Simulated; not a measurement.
{"material": "amorphous Ga₃₈Bi₃₆Te₂₆ oxide", "family": "optical oxide films and glasses", "design": {"base": "Te", "second": "Ga", "second_percent": 38, "third": "Bi", "third_percent": 36, "fourth": null, "fourth_percent": 0}, "nominal_atomic_percent": {"Bi": 13.69, "Ga": 14.45, "O": 61.98, "Te": 9.89}, "method": "One cell of this glass, which learned potentials quenched from the melt and DFT then relaxed. One cell's values scatter about the glass's. Springs kept the hot anions from pairing. So fast a quench leaves more disorder than a real glass has, and the composition may really crystallise or unmix. VASP then calculated the cells in r²SCAN+rVV10 at one k-point, without spin. A cell counts as relaxed if no force is over 0.15 eV/Å. A learned potential proposes how the ions follow a strain or a field, and directions in which it slides are pinned. That can leave one cell's modulus a fifth too high. The moduli are Voigt's averages, an upper bound. Neighbours are counted within 1.32 times the cation's usual distance to its three nearest anions, and their means are over the cations. The mean bond length averages each kind of bond's median. The formation energy is from the elements' crystals and molecules, whose runs had their own cutoff and k-meshes, with no correction. The electrons' responses are plain r²SCAN's. ε∞ and the Born charges are from our DFT code, by perturbation theory on a 3×3×3 mesh, and the ions' part of κ from its r²SCAN+rVV10 forces at one k-point. For the charges and the ions' part, our DFT code first relaxed each cell's atoms and volume again, in r²SCAN+rVV10. ε∞, the other values and any relaxed structure shown are of the cells as VASP had relaxed them. The spectrum is VASP's, of independent electrons on a 2×2×2 mesh, with the empty bands raised by HSE06's shift. Tauc's line is fitted where α is 30,000 to 200,000 per cm, and no gap is given where it ends well below the cells' lowest transitions. The index is at 633 nm, from our DFT code's ε∞, with that spectrum's dispersion.", "check_against_measurements": {"summary": "Against measurements on dense films and bulk glasses of oxides and oxynitrides, this method's mean error, and its root-mean-square error in a change, were: density 1% low and 5% (45 cases); Young's modulus 18% low and 21% (29 cases); index 1% high and 3% (34 cases); dielectric constant κ 3% low and 37% (76 cases); Tauc gap 13% low and 23% (31 cases, and 1 with no value). Over amorphous materials of all sorts, they were 1% high and 2% for 50 bond lengths, and 1% high and 13% for 53 coordination numbers. No formation energy or thermal conductivity was compared. Those cases had ε∞, the Born charges and the forces from VASP, so the index and κ with our DFT code's haven't been compared with measurements.", "properties": {"density": {"bar": "met", "least_change_taken_as_resolved": "12%"}, "Young's modulus": {"bar": "missed, with an error in a change of 21% (23% among films), against a bar of 11% and 64% for predicting no change", "least_change_taken_as_resolved": "26%"}, "refractive index": {"bar": "missed, with an error in a change of 4.1% among films, against a bar of 3.5% and 19% for predicting no change", "least_change_taken_as_resolved": "7%"}, "dielectric constant κ": {"bar": "missed, with an error in a change of 37% (45% among films), against a bar of 15% and 90% for predicting no change", "least_change_taken_as_resolved": "57%"}, "Tauc gap": {"bar": "missed, with an error in a change of 23%, against a bar of 9% and 39% for predicting no change", "least_change_taken_as_resolved": "26%"}, "mean bond length": {"bar": "missed, with an error in a change of 2.7% among films, against a bar of 2% and 22% for predicting no change", "least_change_taken_as_resolved": "4%"}, "mean coordination number": {"bar": "missed, with an error in a change of 13% (15% among films), against a bar of 10% and 69% for predicting no change", "least_change_taken_as_resolved": "17%"}}}, "atoms_in_the_cell": {"Bi": 14, "Ga": 14, "O": 62, "Te": 10}, "density_g_per_cm3": 6.55, "youngs_modulus_gpa": 55.259, "mean_coordination": 4.789, "mean_bond_length_angstrom": 2.098, "formation_energy_ev_per_atom": -1.508, "static_dielectric_constant": 22.356, "refractive_index": 2.159, "tauc_gap_ev": 3.794, "bulk_modulus_gpa": 45.685, "shear_modulus_gpa": 21.279, "electronic_dielectric_constant": 4.41, "hse06_gap_between_levels_at_gamma_ev": 3.498, "failures": [], "structure_from_the_learned_potential": {"cubic_cell_side_angstrom": 11.638, "positions_angstrom": {"Bi": [[3.724, 3.872, 5.566], [0.262, 10.656, 4.476], [11.504, 9.57, 8.878], [2.912, 9.696, 6.678], [5.741, 8.443, 0.005], [4.319, 9.684, 2.872], [9.229, 10.475, 0.069], [6.554, 0.789, 2.327], [9.253, 6.905, 10.992], [3.893, 6.972, 8.963], [7.334, 4.149, 8.498], [9.883, 2.53, 11.157], [1.317, 7.13, 4.758], [5.832, 4.785, 0.076]], "Ga": [[7.594, 9.565, 3.602], [6.905, 1.754, 10.53], [0.748, 6.644, 8.875], [1.442, 3.134, 3.473], [2.906, 9.905, 10.818], [3.595, 0.672, 4.72], [8.856, 7.088, 7.65], [10.791, 4.722, 2.056], [9.92, 7.677, 3.658], [8.195, 0.888, 5.164], [0.837, 3.765, 8.393], [3.981, 3.235, 8.851], [8.933, 9.548, 6.32], [7.958, 6.201, 2.287]], "O": [[6.756, 4.911, 2.824], [7.351, 6.435, 0.575], [10.516, 8.783, 0.871], [9.82, 6.298, 2.27], [0.09, 2.347, 7.536], [7.857, 3.633, 10.468], [6.402, 10.082, 2.158], [4.59, 0.358, 3.19], [0.061, 5.33, 7.84], [8.235, 8.753, 10.882], [11.053, 7.635, 9.682], [2.877, 11.613, 10.205], [5.684, 2.352, 0.211], [6.136, 9.379, 4.82], [0.9, 10.406, 2.09], [2.606, 4.007, 7.953], [9.61, 3.687, 1.162], [9.967, 8.598, 7.513], [5.356, 4.384, 9.333], [0.843, 1.207, 3.272], [7.108, 1.913, 8.656], [8.038, 7.771, 3.252], [0.062, 8.238, 3.314], [7.679, 2.294, 3.7], [11.532, 4.166, 3.646], [0.986, 9.003, 5.738], [8.931, 4.63, 4.185], [4.604, 2.152, 7.513], [9.412, 9.352, 4.541], [8.502, 11.274, 6.596], [2.393, 10.892, 4.766], [5.534, 0.394, 10.247], [7.955, 11.431, 3.69], [2.607, 2.238, 4.896], [1.128, 9.511, 11.063], [5.138, 3.223, 4.075], [4.986, 6.606, 10.871], [8.926, 5.475, 6.75], [5.13, 8.546, 7.525], [9.703, 1.865, 5.732], [7.655, 8.153, 6.617], [10.152, 10.796, 9.894], [10.669, 6.594, 5.058], [1.387, 2.919, 1.537], [4.065, 8.819, 9.936], [11.368, 11.334, 6.737], [1.978, 6.093, 10.205], [0.563, 3.691, 10.279], [2.539, 4.647, 3.978], [3.899, 9.804, 0.758], [5.164, 7.614, 2.115], [3.368, 2.563, 10.426], [8.306, 1.056, 11.495], [6.677, 1.589, 5.987], [8.159, 6.357, 9.179], [3.738, 8.221, 5.35], [10.939, 0.928, 0.816], [0.397, 5.48, 0.83], [2.576, 7.285, 2.873], [4.474, 11.563, 6.164], [1.981, 7.816, 8.127], [3.938, 5.146, 1.418]], "Te": [[4.119, 6.169, 2.953], [10.26, 4.761, 5.522], [6.95, 3.872, 4.441], [1.758, 4.596, 11.501], [5.855, 0.693, 7.44], [5.745, 7.859, 5.897], [4.099, 1.045, 11.324], [1.074, 0.921, 1.405], [10.288, 1.094, 7.393], [0.716, 8.68, 1.222]]}}, "structure_relaxed_by_dft": {"cubic_cell_side_angstrom": 11.608, "positions_angstrom": {"Bi": [[3.732, 3.848, 5.597], [0.254, 10.571, 4.452], [11.509, 9.557, 8.803], [2.941, 9.673, 6.682], [5.762, 8.422, 0.023], [4.302, 9.628, 2.888], [9.254, 10.5, 0.046], [6.543, 0.778, 2.272], [9.253, 6.93, 10.986], [3.91, 6.919, 8.941], [7.294, 4.193, 8.464], [9.842, 2.556, 11.113], [1.358, 7.113, 4.814], [5.837, 4.771, 0.129]], "Ga": [[7.577, 9.534, 3.584], [6.864, 1.769, 10.483], [0.753, 6.604, 8.831], [1.443, 3.131, 3.476], [2.897, 9.848, 10.801], [3.585, 0.656, 4.687], [8.86, 7.069, 7.635], [10.792, 4.739, 2.032], [9.915, 7.668, 3.689], [8.164, 0.919, 5.119], [0.824, 3.709, 8.369], [3.961, 3.209, 8.833], [8.902, 9.557, 6.319], [7.962, 6.183, 2.306]], "O": [[6.731, 4.889, 2.79], [7.348, 6.474, 0.595], [10.493, 8.751, 0.885], [9.833, 6.325, 2.267], [0.108, 2.252, 7.543], [7.83, 3.629, 10.436], [6.403, 10.03, 2.117], [4.587, 0.34, 3.159], [0.043, 5.278, 7.809], [8.219, 8.781, 10.836], [11.028, 7.602, 9.633], [2.85, 11.559, 10.173], [5.633, 2.36, 0.202], [6.106, 9.35, 4.798], [0.884, 10.395, 2.064], [2.59, 3.978, 7.903], [9.559, 3.741, 1.148], [9.948, 8.597, 7.498], [5.313, 4.374, 9.34], [0.835, 1.213, 3.247], [7.083, 1.929, 8.607], [8.01, 7.72, 3.328], [0.096, 8.274, 3.365], [7.651, 2.301, 3.668], [11.505, 4.181, 3.641], [0.97, 8.989, 5.8], [8.895, 4.651, 4.177], [4.592, 2.148, 7.473], [9.413, 9.357, 4.537], [8.419, 11.278, 6.582], [2.41, 10.815, 4.721], [5.499, 0.395, 10.219], [7.928, 11.4, 3.665], [2.6, 2.227, 4.884], [1.108, 9.46, 11.048], [5.112, 3.226, 4.035], [4.976, 6.573, 10.859], [8.913, 5.429, 6.75], [5.119, 8.562, 7.487], [9.678, 1.867, 5.733], [7.642, 8.122, 6.584], [10.152, 10.822, 9.807], [10.656, 6.567, 5.08], [1.373, 2.936, 1.519], [4.061, 8.785, 9.901], [11.226, 11.253, 6.766], [2.004, 6.054, 10.153], [0.566, 3.672, 10.267], [2.535, 4.658, 4.002], [3.892, 9.781, 0.772], [5.143, 7.57, 2.13], [3.31, 2.52, 10.387], [8.259, 1.063, 11.474], [6.63, 1.608, 5.943], [8.146, 6.339, 9.168], [3.733, 8.156, 5.343], [10.903, 0.958, 0.807], [0.42, 5.486, 0.788], [2.572, 7.245, 2.889], [4.472, 11.527, 6.139], [2.002, 7.743, 8.047], [3.921, 5.101, 1.439]], "Te": [[4.102, 6.129, 2.967], [10.234, 4.739, 5.501], [6.91, 3.865, 4.402], [1.778, 4.576, 11.463], [5.848, 0.699, 7.398], [5.748, 7.841, 5.888], [4.056, 1.019, 11.285], [1.066, 0.94, 1.39], [10.206, 1.087, 7.402], [0.72, 8.662, 1.231]]}}, "run_times": ["r²SCAN response to a field in our DFT code, 8 runs (100 atoms): 32 to 45 s each on one H100.", "r²SCAN+rVV10 relaxation in our DFT code, 4 runs (100 atoms): 69 to 142 s each on 8 vCPUs (AMD EPYC, Intel Xeon).", "r²SCAN+rVV10 force constants in our DFT code, along moves proposed by the learned potential PET-MAD-S 1.6, 4 runs (100 atoms): 296 to 571 s each on 8 vCPUs (AMD EPYC, Intel Xeon)."]}